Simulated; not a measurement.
{"formula": "FeNbS5", "space_group": "P2_1/m", "property": "magnetic moments under pressure", "method": {"name": "r²SCAN+rVV10, from cells of slightly less and more volume with the shape and atoms relaxed, at 0 K", "program": "dft", "known_error": "In our tests of r²SCAN on three strongly magnetic metals, the net moment's fall with pressure was within 12% of the measured one in two of them, but three times too small in YFe₂, and in 29 crystals whose d ln m/d ln V was 1 or more, another meta-GGA found no magnetic order in half, and typically differed by a factor of two in the rest."}, "notes": ["Its molecules, chains or layers are only weakly bound to one another, so the modulus, and any slope per GPa, is rough.", "The remaining notes are on the crystal's structure and ground state.", "Without a U, r²SCAN+rVV10 can turn an insulating sulfide or selenide with moments into a metal, as r²SCAN did GaV₄S₈ in our tests, though most such metals had no gap in HSE06 either.", "r²SCAN+rVV10 can give a metal moments that are too large, or that the real one lacks, and can choose the wrong order."], "values": {"log_moment_slope_with_log_volume": -0.02, "hydrostatic_bulk_modulus_GPa": 30.1}, "structure": {"cell": {"a": 8.706, "b": 3.371, "c": 10.166, "beta": 116.69}, "sites": [["Fe", "2e", 0.0731, 0.25, 0.4137], ["Nb", "2e", 0.7751, 0.25, 0.8599], ["S", "2e", 0.0094, 0.25, 0.1301], ["S", "2e", 0.1426, 0.25, 0.6568], ["S", "2e", 0.3454, 0.25, 0.0257], ["S", "2e", 0.4648, 0.25, 0.2529], ["S", "2e", 0.733, 0.25, 0.5918]], "relaxed_in": "r²SCAN+rVV10", "starting_structure": "a guess, made by putting other elements into a known structure and scaling its cell"}, "ground_state": {"method": "r²SCAN+rVV10", "program": "dft", "energy_above_hull_meV_per_atom": 84, "magnetic_order": "antiferromagnetic"}, "notes_on_the_results": {"notes": ["With 2% less and more volume (steps of 0.02 in ln V), and the shape and atoms relaxed, in the same magnetic order, the pressure changes by +0.68 and −0.53 GPa, which is a bulk modulus of 30.1 GPa. Each 1% of volume changes a by 0.40%, b by 0.10% and c by 0.43%, and the angles too.", "The integral of the spin density's size, which is 0.57 μB per atom, changes by −0.07% when squeezed and by −0.13% when stretched, so d ln m/d ln V is −0.02."]}, "run_times": {"this_property": ["r²SCAN+rVV10 relaxation in a fixed cell, 9 runs (28 atoms, 160 k-points, spin-polarised): from 50 s (3 steps) to 2.2 min (6 steps) on 16 vCPUs (AMD EPYC), summing to 13 min."]}}